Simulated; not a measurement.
{"step": "cyclo[CH(O)CH2CHCHCHCHCH2CH]* → cyclo[C(O)CH2CHCHCHCHCH2CH]* + H*", "face": "Cu(111)", "about": "Part of a network of reactions for the thermal atomic layer deposition of Cu on itself. The slab was cut from the crystal at rev-vdW-DF2's lattice (a = 3.608 Å), and is 6.2 Å thick, with its lowest 50% of atoms held. In rev-vdW-DF2's tests of this slab with Cl, CO and an adatom, a finer k-mesh than the energies' moved an energy of adsorption by up to 0.02 eV (1.4%), a wider cell (where the site was the same) by 0.03 eV (2.2%), and more held layers by 0.04 eV (3.0%), where the percentages are of those energies' mean size.", "method": "Plane-wave PAW DFT in our DFT code. rev-vdW-DF2 made the structures and vibrations, from starts that learned potentials proposed, and r²SCAN+rVV10, optB88-vdW and RPBE are single points on those structures. optB88-vdW is close kin to rev-vdW-DF2, so their agreement shows little, and RPBE has no dispersion, so it binds large fragments too weakly. A star marks what is adsorbed. Each fragment is alone in its cell on a clean face, where a film that grows is crowded and rough. Energies are electronic, with no zero-point energy unless they say so. The slab is Cu64, with its lowest 32 atoms held, in a cell of 0.90 nm² by 25 Å, with a dipole correction. Its k-mesh is 2×2 shifted for structures and 4×4 shifted for energies, which are extrapolated from a Gaussian smearing of 0.2 eV. Each energy had a search for lower electronic states. rev-vdW-DF2's also tested for a magnet, and the other methods have spin only where it found one. Wavenumbers are with the slab held still, so by the reduced mass the stretch of a bond to one of its atoms is too low, by up to about half where that atom is much the lighter. Reactants and products are each at their lowest found, and apart, from runs that aren't among those timed here. Atoms count as bonded within 1.22 times the sum of their covalent radii plus 0.1 Å, and hollows of different stacking aren't told apart.", "search": "The learned potential PET-MAD began 18 scans and 40 guesses with the bonds half made, and refined the lowest, which it also tried at 24 other places. Another learned potential climbed from 32 copies of the lowest tops. DFT tried 3 of the lowest paths, and a lower one may exist. Moves between sites and conformers are taken to be faster than the step. One calculator jumped between all these structures, which is the likely cause of any warning on its trajectory's energy.", "known_errors": ["Against 15 barriers of small molecules on Ru, Rh, Ir and NiAl, derived from measurements (three are those of functionals that match molecular beams, one of them RPBE), the mean absolute error was 0.41 eV (46% of the mean size) in rev-vdW-DF2, 0.50 (55%) in r²SCAN+rVV10, 0.35 (39%) in optB88-vdW and 0.16 (18%) in RPBE. On average rev-vdW-DF2 put the 7 from the gas 0.56 eV (77%) too low, the 5 splittings on the surface 0.29 eV (31%) too low and the 3 recombinations 0.28 eV (22%) too high. In rev-vdW-DF2, 29 differences between them of over 0.2 eV (0.87 on average) were 58% off, and 86% had the right sign. So rev-vdW-DF2 missed our pass mark (0.2 eV and 25%, with differences under 50% off and 85% right in sign). RPBE met it. Trends between faces are barely tested. No measured case had a halogen, a precursor or a large ligand, or was on Mo or a silicide.", "A random 162 steps were searched again on PET-MAD alone, about three times as hard and from another seed. In rev-vdW-DF2 its top was over 0.1 eV lower (about 14% of a typical barrier) in 24, and that much higher in 11. Only 10 of the lower ones were converged saddles that lead to the products, and those were at most 0.5 eV lower.", "As a test of the program alone, VASP made r²SCAN+rVV10 single points on the same structures for 1099 steps of smaller fragments without spin. Its barriers differed from our DFT code's by a mean 0.004 eV (0.6% of their mean size), and by at most 0.03."], "outcome": "The top is a saddle that was converged on DFT's forces, with a negative curvature along its mode. DFT relaxations from its two sides gave the structures before and after it. Those could stop at 0.05 eV/Å, so either may be a shelf and no true minimum.", "top_above_the_reactants_eV": {"rev-vdW-DF2": 0.8, "r²SCAN+rVV10": 0.84, "optB88-vdW": 0.83, "RPBE": 0.72, "range": "0.12 eV, 15% of their mean size (0.04 eV without RPBE)"}, "reaction_energy_eV": {"rev-vdW-DF2": -0.34, "r²SCAN+rVV10": -0.46, "optB88-vdW": -0.29, "RPBE": -0.31, "range": "0.17 eV, 49% of their mean size (0.17 eV without RPBE)", "signs": "agree"}, "rates": {"about": "By transition-state theory, at kT/h over the highest in free energy of the top and the two sides, with no tunnelling, diffusion or count of equivalent paths. Where two fragments meet, a constant is per site, and is to be multiplied by both coverages. The adsorbate's atoms vibrate harmonically on a rigid slab, with imaginary modes and those under 50 cm⁻¹ raised to that, which understates the entropy of what is loosely bound.", "°C": [200, 300, 400], "forward": {"rev-vdW-DF2_zero_point_change_to_the_top_eV": -0.17, "rev-vdW-DF2_prefactor_over_the_top_at_300_°C_per_s": "5.3e+13", "log10_rate_constant_per_s": {"rev-vdW-DF2": [6.9, 8.2, 9.1], "r²SCAN+rVV10": [6.5, 7.9, 8.8], "optB88-vdW": [6.6, 7.9, 8.9], "RPBE": [7.8, 8.9, 9.7], "range": [1.3, 1.0, 0.9], "range_without_RPBE": [0.4, 0.3, 0.3]}}, "backward": {"rev-vdW-DF2_zero_point_change_to_the_top_eV": -0.03, "rev-vdW-DF2_prefactor_over_the_top_at_300_°C_per_s": "1.9e+13", "log10_rate_constant_per_s": {"rev-vdW-DF2": [1.4, 3.5, 5.0], "r²SCAN+rVV10": [-0.3, 2.1, 3.8], "optB88-vdW": [1.6, 3.6, 5.1], "RPBE": [2.6, 4.5, 5.9], "range": [2.9, 2.4, 2.1], "range_without_RPBE": [1.9, 1.5, 1.3]}}}, "in_rev-vdW-DF2": {"apart": {"cyclo[CH(O)CH2CHCHCHCHCH2CH]*": "O to 2 Cu; C to 1 Cu (×5)", "H*": "H to 3 Cu", "cyclo[C(O)CH2CHCHCHCHCH2CH]*": "O to 2 Cu; C to 1 Cu (×5)"}, "along_the_path": {"before": {"eV_against_the_top_on_the_structures_mesh": -0.4, "parting_C2–H3_Å": 1.11, "bonded": "O to 2 Cu; C to 1 Cu"}, "top": {"eV_against_the_top_on_the_structures_mesh": 0.0, "parting_C2–H3_Å": 1.38, "bonded": "O to 1 Cu; C to 1 Cu (×4); H to 1 Cu"}, "after": {"eV_against_the_top_on_the_structures_mesh": -0.8, "parting_C2–H3_Å": 2.54, "bonded": "O to 1 Cu; H to 3 Cu; C to 1 Cu"}}, "at_the_top": {"bonds_to_the_slab_Å": {"O1–Cu(s)": [2.01], "C2–Cu(s)": [2.29], "H3–Cu(s)": [1.76], "C4–Cu(s)": [2.13], "C9–Cu(s)": [2.38], "C11–Cu(s)": [2.3]}, "own_bonds_Å": {"O1–C2": 1.35, "C2–H3": 1.38, "C2–C4": 1.49, "C4–C6": 1.52, "C6–C9": 1.51, "C9–C11": 1.39, "C11–C13": 1.46, "C13–C15": 1.36, "C2–C17": 1.56, "C15–C17": 1.5}, "bader_charge_e": -0.81, "bader_charges_e": {"O1": -1.08, "C2": 0.56, "C4": -0.2, "C6": 0.05, "C9": -0.09, "C11": -0.09, "C13": -0.04, "C15": -0.03, "C17": 0.04}, "work_function_eV": {"clean": 5.02, "with_it": 3.95}, "d_band_centre_of_the_bonded_atoms_when_clean_eV": -2.44, "largest_move_of_a_slab_atom_Å": 0.21, "wavenumbers_cm-1": "668i 54 65 82 96 140 152 210 230 285 299 331 394 458 478 544 567 615 690 732 754 787 811 870 899 914 929 943 961 1009 1026 1059 1110 1149 1177 1197 1223 1253 1284 1287 1310 1330 1378 1399 1411 1424 1509 1583 2840 2907 2935 2948 2992 3005 3010 3023 3061", "structure_Å": "O1 0.00 0.00 1.73; C2 -0.37 1.25 2.08; H3 -1.34 1.60 1.15; C4 0.69 2.29 1.98; H5 1.67 1.82 2.20; C6 0.53 3.60 2.74; H7 1.47 4.15 2.64; H8 0.43 3.38 3.83; C9 -0.59 4.56 2.38; H10 -0.26 5.60 2.36; C11 -1.97 4.41 2.43; H12 -2.51 5.36 2.38; C13 -2.86 3.29 2.73; H14 -3.91 3.58 2.67; C15 -2.64 2.01 3.11; H16 -3.54 1.41 3.30; C17 -1.34 1.28 3.30; H18 -0.79 1.68 4.17; H19 -1.55 0.22 3.50; Cu(s) 1.09 -0.15 0.06; Cu(s) -0.15 2.23 0.02; Cu(s) -1.48 4.40 0.18"}}, "run_times": ["a search for a fragment's poses with the learned potential PET-MAD (83 atoms): 698 s on 16 vCPUs (AMD EPYC).", "a search for a step's saddles with the learned potential PET-MAD (83 atoms): 1,403 s on 16 vCPUs (AMD EPYC).", "rev-vdW-DF2 search for a saddle and its ends in our DFT code, with the learned potential PET-MAD choosing the steps, 2 runs (83 atoms): 753 to 940 s each on 16 vCPUs (AMD EPYC, Intel Xeon).", "rev-vdW-DF2 relaxation of a slab in our DFT code (64 atoms): 33 s on 16 vCPUs (AMD EPYC).", "rev-vdW-DF2 single point on a slab in our DFT code, with a search for lower electronic states, 3 runs (64 to 83 atoms): 22 to 720 s each on 16 vCPUs (AMD EPYC, Intel Xeon).", "r²SCAN+rVV10 single point on a slab in our DFT code, with a search for lower electronic states, 2 runs (64 to 83 atoms): 210 to 259 s each on 16 vCPUs (AMD EPYC).", "optB88-vdW single point on a slab in our DFT code, with a search for lower electronic states, 2 runs (64 to 83 atoms): 73 to 138 s each on 16 vCPUs (AMD EPYC, Intel Xeon).", "RPBE single point on a slab in our DFT code, with a search for lower electronic states, 2 runs (64 to 83 atoms): 50 to 137 s each on 16 vCPUs (AMD EPYC, Intel Xeon).", "searches for saddles and their ends with a learned potential, and not DFT (83 atoms): 23 s on one shared H100.", "rev-vdW-DF2 force constants of an adsorbate by finite differences in our DFT code, 4 runs (83 atoms): 522 to 1,478 s each on 16 vCPUs (Intel Xeon)."]}